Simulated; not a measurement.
{"formula": "CaSc2Pd3", "space_group": "P4/mmm", "property": "electric field gradients and quadrupole couplings", "method": {"name": "r²SCAN", "program": "our DFT code", "known_error": "In our tests on 74 crystals, 83 quadrupole couplings of various elements lay typically 10% from the measured ones, and within 25% four times in five, though small ones can be far off."}, "notes": ["The gradients are for atoms at rest. Vzz is the tensor's principal value of largest size. A coupling is the size of eQVzz/h, for the isotope's tabulated quadrupole moment Q (Stone, IAEA, INDC(NDS)-0833, 2021). A site's number counts its element's sites in the structure's order."], "caution": "Some of these results are doubtful; see the notes after them.", "values": {"sites": {"Ca": {"Vzz_1e21_V_per_m2": -2.29, "asymmetry": 0.0, "isotope": "43Ca", "quadrupole_coupling_size_MHz": 2.26, "highest_NQR_line_MHz": 0.483}, "Sc": {"Vzz_1e21_V_per_m2": 0.8, "asymmetry": 0.0, "Vzz_axis": "along c", "isotope": "45Sc", "quadrupole_coupling_size_MHz": 4.24, "highest_NQR_line_MHz": 0.909}, "Pd1": {"Vzz_1e21_V_per_m2": -2.2, "asymmetry": 0.0, "isotope": "105Pd", "quadrupole_coupling_size_MHz": 35.1, "highest_NQR_line_MHz": 10.5}, "Pd2": {"Vzz_1e21_V_per_m2": -2.33, "asymmetry": 0.0, "isotope": "105Pd", "quadrupole_coupling_size_MHz": 37.2, "highest_NQR_line_MHz": 11.2}}}, "structure": {"cell": {"a": 3.337, "c": 10.323}, "sites": [["Ca", "1a", 0, 0, 0], ["Sc", "2g", 0, 0, 0.3407], ["Pd", "1d", 0.5, 0.5, 0.5], ["Pd", "2h", 0.5, 0.5, 0.2009]], "relaxed_in": "r²SCAN", "starting_structure": "a calculated one from the Alexandria database"}, "ground_state": {"method": "r²SCAN", "program": "our DFT code", "energy_above_hull_meV_per_atom": 0, "magnetic_order": "none"}, "notes_on_the_results": {"notes": ["The gradient at Pd1 and Pd2 is what is left of large parts that cancel. In our repeats of gradients over 0.3 × 10²¹ V/m² that passed our other checks, our DFT code's and VASP's sizes differed by over a quarter at 3 of 36 sites of Pd and 12 of 55 of Pt.", "At Ca, Pd1 and Pd2, a coarser mesh of k-points may change the gradient by up to a quarter, or by 0.04 × 10²¹ V/m² where it is small."]}, "run_times": {"this_property": ["Our DFT code, r²SCAN single point with electric field gradients (6 atoms, 3,380 k-points): 10 s on 16 vCPUs (AMD EPYC).", "Our DFT code, r²SCAN single point with electric field gradients (6 atoms, 1,568 k-points): 16 s on 4 vCPUs (AMD EPYC).", "Together these used 3.7 vCPU-minutes."]}}